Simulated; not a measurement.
{"formula": "Sr2SiSe2S2", "space_group": "P2_1/m", "property": "large polarons", "method": {"name": "r²SCAN+rVV10, by Fröhlich's model and Feynman's solution of it, from the band masses, the Born charges and the vibrations at Γ, with the response to a field in r²SCAN", "program": "dft", "known_error": "In our tests on six simple semiconductors and halides, the electrons' coupling lay within 20% of the value that follows from measurements in five (listed by Devreese, arXiv:cond-mat/0004497) and was half of it in CuCl (whose measured phonon we took from memory), and holes, edges of d or f bands and compounds of Pb, Bi or Po weren't tested."}, "notes": ["Spin–orbit coupling is left out. Where an edge is made of the levels of Se, other than s levels, it can change that carrier's mass severalfold, and the other values change with the mass.", "Masses are in electron masses, at the polar phonons' energy from each band edge, and α is the Fröhlich coupling. The model leaves out short-range forces, which can trap a carrier whatever its α.", "Here k is in the reciprocal vectors of the cell that is given.", "The remaining notes are on the crystal's structure and ground state.", "The gap in r²SCAN+rVV10 is typically 20 to 30% too narrow, by our tests."], "structure": {"cell": {"a": 6.773, "b": 6.647, "c": 8.355, "beta": 108.03}, "sites": [["Sr", "2e", 0.219, 0.25, 0.0514], ["Sr", "2e", 0.2517, 0.25, 0.5631], ["Si", "2e", 0.7838, 0.25, 0.2013], ["Se", "2e", 0.591, 0.25, 0.3802], ["Se", "2e", 0.6127, 0.25, 0.9221], ["S", "4f", 0.0112, 0.5011, 0.7425]], "relaxed_in": "r²SCAN+rVV10", "starting_structure": "a guess, made by putting other elements into another crystal's structure, and relaxing or resizing it with learned potentials"}, "values": {"electron_frohlich_coupling": 3.46, "electron_polaron_binding_meV": 67, "electron_polaron_mass_m_e": 1.5, "hole_frohlich_coupling": 3.27, "hole_polaron_binding_meV": 68, "hole_polaron_mass_m_e": 1.8, "mean_longitudinal_polar_phonon_meV": 19}, "ground_state": {"method": "r²SCAN+rVV10", "program": "dft", "energy_above_hull_meV_per_atom": 0, "magnetic_order": "none"}, "notes_on_the_results": {"notes": ["ε∞ is 4.84 and ε₀ is 15.6, and 1/ε∞ − 1/ε₀, as a mean over directions, is 0.136. The longitudinal polar modes that screen most lie between 7 and 58 meV. One mean stands for them only roughly.", "Electrons, at the zone-boundary point k = (0.5, 0, 0): the conductivity mass is 0.64, and α uses ⟨√m⟩² = 0.74. Summed over the polar modes, α is 3.46, and with a mean phonon of 19 meV the length √(ħ/2mω) is 16.7 Å. The polaron is bound by 67.5 meV, and its mass is 1.5. With the band's anisotropy, the coupling adds to the polaron's mass, to first order, as α = 3.90 would in a round band. By direction and band, the masses run from about 0.33 to 1.5 or more, so one mass stands for them only roughly.", "Holes, at Γ: the conductivity mass is 0.70, and α uses ⟨√m⟩² = 0.79. Summed over the polar modes, α is 3.27, and with a mean phonon of 20 meV the length √(ħ/2mω) is 15.7 Å. The polaron is bound by 67.5 meV, and its mass is 1.8. With the band's anisotropy, the coupling adds to the polaron's mass, to first order, as α = 4.31 would in a round band. By direction and band, the masses run from about 0.34 to 1.7 or more, so one mass stands for them only roughly.", "Each band within 0.12 eV of an edge is calculated out to 0.4 Å⁻¹ from it, and interpolated smoothly between the calculated directions. The conductivity mass is from the carriers' mean squared speed in those bands, by Boltzmann's weights. Their kT is set to two fifths of the phonons' energy, so that a parabolic band's current would be carried at that energy.", "For the coupling and the range of masses, a band is taken as a parabola in each direction, which understates α and the polaron's mass where it flattens further out. Where it doesn't reach the phonons' energy, the parabola is fitted where it comes nearest to that, and is rough. In the coupling, a split-off band counts by its Boltzmann factor at 300 K, or is left out if it's over 0.04 eV away and flat in some direction. A polaron's mass is the conductivity mass times the factor that Feynman's whole solution gives for the ellipsoid that best fits its band."]}, "run_times": {"this_property": ["r²SCAN+rVV10 finite-difference Γ-point phonons with their ground state (14 atoms, 24 k-points): 82 s on 16 vCPUs (AMD EPYC).", "r²SCAN DFPT permittivity and Born charges with their ground state (14 atoms, 24 k-points, further k-points of its own for the field's response): 23 s on 16 vCPUs (AMD EPYC).", "r²SCAN+rVV10 single point with band energies, 2 runs (14 atoms, 24 k-points, bands at 105 k-points): 14 to 18 s each on 16 vCPUs (AMD EPYC).", "Together these used 37 vCPU-minutes."]}}